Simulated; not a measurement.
{"formula": "Ba4TiN4", "space_group": "P-1", "property": "point defect", "of": {"defect": "interstitial H"}, "method": {"name": "HSE06 supercell at one k-point, with the atoms held where r²SCAN left them after a search in PBEsol, and corrected for its size", "program": "VASP 6.6.1, with our DFT code for the band gap and the permittivities, and pydefect 0.10.1 for the correction", "known_error": "Hydrogen's levels were 0.09 eV from measured ones on average in eight semiconductors."}, "notes": ["Charges from +1 to −1 were calculated, in a supercell of 54 atoms whose images lie 10.7 Å apart. There, at one mean-value k-point, away from Γ, VASP relaxed eleven defect structures with PBEsol, and then, with r²SCAN, the best at each charge that the defect held. A relaxation stops, often at its first step in the second functional, once it is predicted to gain under 4 meV more in the first or 8 meV in the second, and that gain is counted. One that runs out of steps may have up to 50 meV left. The size correction (after Kumagai and Oba) uses a static permittivity of 21 to 31 by axis.", "Only its likeliest places were calculated, so a lower one may have been missed. Only the nearest neighbours are listed, so longer bonds may be left out.", "The remaining notes are on the crystal's structure and ground state.", "The gap in r²SCAN is typically 20 to 30% too narrow, by our tests."], "structure": {"cell": {"a": 6.716, "b": 6.79, "c": 9.646, "alpha": 72.2, "beta": 79.42, "gamma": 66}, "sites": [["Ba", "2i", 0.2114, 0.005, 0.0617], ["Ba", "2i", 0.2471, 0.7304, 0.4604], ["Ba", "2i", 0.2697, 0.0766, 0.6542], ["Ba", "2i", 0.2914, 0.5245, 0.8797], ["Ti", "2i", 0.2312, 0.3381, 0.2562], ["N", "2i", 0.035, 0.1746, 0.3177], ["N", "2i", 0.0755, 0.6388, 0.1373], ["N", "2i", 0.4004, 0.3141, 0.4113], ["N", "2i", 0.4591, 0.1807, 0.1267]], "relaxed_in": "r²SCAN", "starting_structure": "a calculated one from the Materials Project"}, "values": {"host_band_gap_eV": 1.67, "stable_charges": [1, -1], "transition_levels": [{"charges": "+1/-1", "above_valence_band_eV": 1.1, "below_conduction_band_eV": 0.57}]}, "ground_state": {"method": "r²SCAN", "program": "our DFT code", "energy_above_hull_meV_per_atom": 44, "magnetic_order": "none"}, "notes_on_the_results": {"notes": ["VASP then ran HSE06 on three of the defect's structures and on the perfect cell, with the atoms held. Those are the states that were stable in r²SCAN or might become so, and the hybrid hasn't tested any other charge. The valence-band top is the perfect cell's highest level, moved by r²SCAN's step from its k-point to the true top, and the gap of 1.7 eV is HSE06's by our DFT code.", "As the Fermi level rises through the gap, the defect's charge goes from +1 to −1. (+1/−1) lies 1.10 eV above the valence-band top and 0.57 eV below the conduction-band bottom. It takes more than one electron at once (negative U), and there the charge 0 lies 0.17 eV higher.", "Counting from the valence-band top, the study from r²SCAN's energies, in the same gap, has (+1/−1) at 1.05 eV.", "At a charge of +1, it has 1 N at 1.04 Å. At a charge of −1, it has 4 Ba at 2.42 to 2.65 Å."]}, "run_times": {"this_property": ["Our DFT code, r²SCAN single point (18 atoms, 24 k-points): 18 s on 4 vCPUs (Intel Xeon).", "Our DFT code, HSE06 single point with band energies (18 atoms, 48 k-points, bands at 1 k-point): 2.6 min on 32 vCPUs (Intel Xeon).", "Our DFT code, r²SCAN single point with band energies (18 atoms, 60 k-points, bands at 4 k-points): 10 s on 16 vCPUs (Intel Xeon).", "Our DFT code, r²SCAN DFPT Γ-point phonons, permittivity and Born charges with their ground state (18 atoms, 75 k-points, further k-points of its own for the field's response): 91 s on 16 vCPUs (AMD EPYC).", "pydefect, finite-size charge corrections, 13 runs: 2 to 4 s each on 4 vCPUs, summing to 42 s.", "Its runs, timed or not, include those on the perfect crystal, and the semilocal search for the defect's structures."]}}